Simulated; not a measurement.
{"fragment": "AlH2(N(CH3)3)", "formula": "AlC3H11N", "face": "RuAl(110)", "about": "Part of a network of reactions for the thermal atomic layer deposition of RuAl on itself. The slab was cut from the crystal at rev-vdW-DF2's lattice (a = 2.993 Å), and is 6.3 Å thick, with its lowest 50% of atoms held and Al and Ru outermost. In rev-vdW-DF2 its surface energy is 42% above that of the lowest face that was tried, (100), at chemical potentials midway between those of the film's equilibria with its two neighbouring solids. In rev-vdW-DF2's tests of this slab with Cl, CO and an adatom, a finer k-mesh than the energies' moved an energy of adsorption by up to 0.007 eV (0.4%), a wider cell (where the site was the same) by 0.01 eV (0.6%), and more held layers by 0.05 eV (2.7%), where the percentages are of those energies' mean size. The clean slab has no moment in rev-vdW-DF2, but r²SCAN+rVV10 has a magnetic state that is 1 meV an atom lower, which isn't used.", "method": "Plane-wave PAW DFT. rev-vdW-DF2 made the structures and vibrations, from starts that learned potentials proposed, and r²SCAN+rVV10, optB88-vdW and RPBE are single points on those structures. optB88-vdW is close kin to rev-vdW-DF2, so their agreement shows little, and RPBE has no dispersion, so it binds large fragments too weakly. A star marks what is adsorbed. Each fragment is alone in its cell on a clean face, where a film that grows is crowded and rough. Energies are electronic, with no zero-point energy unless they say so. The slab is Al32Ru32, with its lowest 32 atoms held, in a cell of 1.01 nm² by 25 Å, with a dipole correction. Its k-mesh is 2×2 shifted for structures and 3×3 for energies, which are extrapolated from a Gaussian smearing of 0.2 eV. Each energy had a search for lower electronic states. rev-vdW-DF2's also tested for a magnet, and the other methods have spin only where it found one. Free molecules and solids were relaxed in rev-vdW-DF2 too, in cells and meshes of their own, and each method has one cutoff for them and the slab. Atoms count as bonded within 1.22 times the sum of their covalent radii plus 0.1 Å, and hollows of different stacking aren't told apart. Wavenumbers are with the slab held still, so by the reduced mass the stretch of a bond to one of its atoms is too low, by up to about half where that atom is much the lighter.", "search": "The learned potential PET-MAD relaxed 112 starts, which were made by docking it at random sites. It then tried 96 changes to the lowest. Another learned potential relaxed 144 more starts. DFT relaxed 5 of the proposed structures.", "known_errors": ["Against 9 binding energies of H, O and small molecules on Ru, Rh and Ir, derived from measurements, the mean absolute error was 0.33 eV (29% of the mean size) in rev-vdW-DF2, 0.49 (43%) in r²SCAN+rVV10, 0.33 (29%) in optB88-vdW and 0.29 (25%) in RPBE. In rev-vdW-DF2, all of them were too strong. RPBE's error is mostly that of NH₃ and two alkanes, which it binds too weakly or not at all. In rev-vdW-DF2, 7 differences between them of over 0.2 eV (0.61 on average) were 25% off, and 100% had the right sign. So rev-vdW-DF2 missed our pass mark (0.2 eV and 25%, with differences under 50% off and 85% right in sign). Trends between faces are barely tested. No measured case had a halogen, a precursor or a large ligand, or was on Mo or a compound.", "In all 26 whole reactions that were checked against tabulated enthalpies (of metal halides, carbonyls and RuO₄), all four methods put the way from the gaseous precursor to the film too far uphill, by a mean 1.6 to 1.9 eV a molecule (47% to 57% of the mean size). Their spread doesn't show this error, and how it's shared among the steps is unknown.", "A random 75 early fragments were searched again, about three times as hard and from another seed. In rev-vdW-DF2 that found a state over 0.1 eV lower (3% of a mean formation energy) in 6 of them, by at most 0.8 eV. The larger ones among them had had about 50 to 65 starts on PET-MAD, where later ones have 112."], "first_starts_that_became_something_else_on_PET-MAD": {"AlH(N(CH3)3)* + H*": 19}, "formation_energy_eV": {"reaction": "Al(solid) + 3 CH4(g) + NH3(g) → AlH2(N(CH3)3)* + 2 H2(g)", "rev-vdW-DF2": -0.78, "r²SCAN+rVV10": -0.92, "optB88-vdW": -0.81, "RPBE": 0.85, "range": "1.77 eV, 211% of their mean size (0.14 eV without RPBE)", "signs": "differ, but only by RPBE's"}, "in_rev-vdW-DF2": {"bonded": "Al to 2 Al and 2 Ru; H to 1 Ru (×2)", "bonds_to_the_slab_Å": {"Al1–Ru(s)": [2.35, 2.35], "Al1–Al(s)": [2.72, 2.96], "H15–Ru(s)": [1.7], "H16–Ru(s)": [1.7]}, "own_bonds_Å": {"Al1–N6": 2.02, "C2–N6": 1.49, "N6–C7": 1.49, "N6–C11": 1.49, "Al1–H15": 1.93, "Al1–H16": 1.93}, "bader_charge_e": 0.95, "bader_charges_e": {"Al1": 1.82, "C2": 0.27, "N6": -1.16, "C7": 0.27, "C11": 0.28}, "work_function_eV": {"clean": 4.91, "with_it": 2.7}, "d_band_centre_of_the_bonded_atoms_when_clean_eV": -0.83, "largest_move_of_a_slab_atom_Å": 0.17, "wavenumbers_cm-1": "33 35 67 122 150 191 231 237 283 288 306 327 327 405 408 414 536 646 653 796 969 978 1036 1083 1085 1222 1223 1224 1393 1395 1423 1430 1433 1435 1448 1457 1462 1639 1643 2926 2928 2932 3008 3008 3010 3034 3044 3045", "structure_Å": "Al1 0.00 0.00 1.82; C2 0.53 -1.85 3.97; H3 0.83 -2.06 5.01; H4 1.22 -2.34 3.27; H5 -0.49 -2.24 3.78; N6 0.55 -0.38 3.73; C7 1.93 0.13 3.96; H8 2.62 -0.36 3.27; H9 2.22 -0.08 5.01; H10 1.95 1.21 3.77; C11 -0.42 0.30 4.63; H12 -0.39 1.38 4.44; H13 -0.15 0.11 5.68; H14 -1.43 -0.08 4.44; H15 0.83 1.74 1.77; H16 -1.36 -1.36 1.78; Al(s) 1.58 -1.12 -0.09; Al(s) -1.89 1.33 -0.03; Ru(s) 0.75 1.42 0.10; Ru(s) -1.09 -1.18 0.11"}, "run_times": ["a search for a fragment's poses with the learned potential PET-MAD (80 atoms): 476 s on 16 vCPUs (Intel Xeon).", "relaxations with a learned potential, and not DFT (80 atoms): 36 s on one shared H100.", "rev-vdW-DF2 relaxation of a slab, 6 runs (64 to 80 atoms): 22 to 276 s each on 16 vCPUs (AMD EPYC, Intel Xeon).", "rev-vdW-DF2 single point on a slab, with a search for lower electronic states, 3 runs (64 to 80 atoms): 15 to 615 s each on 16 vCPUs (AMD EPYC, Intel Xeon).", "r²SCAN+rVV10 single point on a slab, with a search for lower electronic states, 2 runs (64 to 80 atoms): 88 to 202 s each on 16 vCPUs (AMD EPYC, Intel Xeon).", "optB88-vdW single point on a slab, with a search for lower electronic states, 2 runs (64 to 80 atoms): 29 to 31 s each on 16 vCPUs (AMD EPYC).", "RPBE single point on a slab, with a search for lower electronic states, 2 runs (64 to 80 atoms): 24 to 58 s each on 16 vCPUs (AMD EPYC, Intel Xeon).", "rev-vdW-DF2 force constants of an adsorbate by finite differences in the DFT code, 3 runs (80 atoms): 309 to 840 s each on 16 vCPUs (AMD EPYC, Intel Xeon)."]}